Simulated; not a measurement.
{"formula": "Cu2HfSn", "space_group": "P6_3/mmc", "property": "plasma frequency and Fermi velocity", "method": {"name": "r²SCAN", "program": "The DFT code and BoltzTraP2 26.3.1", "known_error": "In our tests on 28 metals, its plasma frequencies missed the measured ones by 13% in the median and were mostly too high, most of all in the magnets Fe and FeSn, at 1.7 and 2.6 times the measured."}, "notes": ["BoltzTraP2 interpolated the bands from 312 irreducible k-points. The sums over the Fermi surface are at 300 K, without spin–orbit coupling. The plasma frequency is Drude's, unscreened. All electrons are taken to have one mean free path λ, which isn't calculated. Correlations that make electrons heavier are left out."], "structure": {"cell": {"a": 4.273, "c": 8.384}, "sites": [["Cu", "4f", "1/3", "2/3", 0.6032], ["Hf", "2c", "1/3", "2/3", 0.25], ["Sn", "2a", 0, 0, 0]], "relaxed_in": "r²SCAN", "starting_structure": "a calculated one from the Alexandria database"}, "values": {"plasma_frequency_eV": 2.98, "rms_fermi_velocity_1e5_m_per_s": 5.41, "resistivity_times_mean_free_path_1e-16_ohm_m2": 31.5, "lowest_plasma_frequency_eV": 2.91, "highest_plasma_frequency_eV": 3.02, "resistivity_times_mean_free_path_along_best_axis_1e-16_ohm_m2": 31.0, "resistivity_times_mean_free_path_along_worst_axis_1e-16_ohm_m2": 31.8}, "ground_state": {"method": "r²SCAN", "program": "dft", "energy_above_hull_meV_per_atom": 0, "magnetic_order": "none"}, "notes_on_the_results": {"notes": ["The plasma frequency is 3.02 eV in the ab plane and 2.91 along c, with a root mean square of 2.98. On their own k-mesh, these sums have 0.19 states per eV and atom at the Fermi level.", "The resistivity times λ is 31.8 × 10⁻¹⁶ Ω m² in the ab plane and 31.0 along c, with a harmonic mean of 31.5."]}, "run_times": {"this_property": ["r²SCAN single point with band energies, 2 runs (8 atoms, 405 k-points): 13 s (bands at 64 k-points) and 27 s (bands at 135 k-points) on 4 vCPUs (AMD EPYC).", "r²SCAN single point with band energies, 3 runs (8 atoms, 405 k-points): from 12 s (bands at 312 k-points) to 16 s (bands at 320 k-points) on 16 vCPUs (AMD EPYC), summing to 43 s.", "BoltzTraP2, band interpolation and Boltzmann transport, 3 runs (8 atoms, 4 bands): from 4 s (64 irreducible k-points) to 5 s (312 irreducible k-points) on 4 vCPUs (AMD EPYC), summing to 13 s.", "Together these used 15 vCPU-minutes."]}}